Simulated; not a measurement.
{"formula": "Ba2Pd6GaAs", "space_group": "R-3m", "property": "plasma frequency and Fermi velocity", "method": {"name": "r²SCAN", "program": "The DFT code and BoltzTraP2 26.3.1", "known_error": "In our tests on 28 metals, its plasma frequencies missed the measured ones by 13% in the median and were mostly too high, most of all in the magnets Fe and FeSn, at 1.7 and 2.6 times the measured."}, "notes": ["BoltzTraP2 interpolated the bands from 781 irreducible k-points. The sums over the Fermi surface are at 300 K, without spin–orbit coupling. The plasma frequency is Drude's, unscreened. All electrons are taken to have one mean free path λ, which isn't calculated. Correlations that make electrons heavier are left out."], "caution": "Some of these results are doubtful; see the notes after them.", "structure": {"cell": {"a": 6.667, "c": 17.082}, "sites": [["Ba", "6c", 0, 0, 0.2833], ["Pd", "18h", 0.1364, 0.8636, 0.114], ["Ga", "3a", 0, 0, 0], ["As", "3b", 0, 0, 0.5]], "relaxed_in": "r²SCAN", "starting_structure": "a calculated one from the Alexandria database"}, "values": {"plasma_frequency_eV": 0.91, "rms_fermi_velocity_1e5_m_per_s": 2.35, "resistivity_times_mean_free_path_1e-16_ohm_m2": 175, "lowest_plasma_frequency_eV": 0.76, "highest_plasma_frequency_eV": 0.98, "resistivity_times_mean_free_path_along_best_axis_1e-16_ohm_m2": 159, "resistivity_times_mean_free_path_along_worst_axis_1e-16_ohm_m2": 218}, "ground_state": {"method": "r²SCAN", "program": "dft", "energy_above_hull_meV_per_atom": 31, "magnetic_order": "none"}, "notes_on_the_results": {"notes": ["The plasma frequency is 0.98 eV in the ab plane and 0.76 along c, with a root mean square of 0.91. On their own k-mesh, these sums have 0.13 states per eV and atom at the Fermi level.", "The resistivity times λ is 159 × 10⁻¹⁶ Ω m² in the ab plane and 218 along c, with a harmonic mean of 175.", "In this method it has few carriers, whose number rests on a slight overlap of the bands, so these figures are only rough.", "The remaining notes are on the crystal's structure and ground state.", "The ground state's bands, in r²SCAN, touch or overlap only slightly, and that functional can close a real gap."]}, "run_times": {"this_property": ["r²SCAN single point with band energies (10 atoms, 6×6×6 k-mesh, bands at 44 k-points): 16 s on 4 vCPUs (AMD EPYC).", "r²SCAN single point with band energies, 6 runs (10 atoms, 6×6×6 k-mesh): from 13 s (bands at 288 k-points) to 26 s (bands at 320 k-points) on 16 vCPUs (AMD EPYC), summing to 2.1 min.", "BoltzTraP2, band interpolation and Boltzmann transport, 4 runs (10 atoms, 4 bands): from 3 s (44 irreducible k-points) to 5 s (781 irreducible k-points) on 4 vCPUs (AMD EPYC), summing to 15 s.", "Together these used 36 vCPU-minutes."]}}